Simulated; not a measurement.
{"formula": "Ni3Pd3Pt", "space_group": "R-3", "property": "Bader charges", "method": {"name": "r²SCAN, with Bader's analysis of the density", "program": "our DFT code", "known_error": "In our tests on over 100 crystals, our DFT code's and VASP's mean charges of an element differed by 0.01 e in the median, and by about 0.3 e at most, in perchlorates, where our DFT code's match a calculation with all the electrons."}, "notes": ["A Bader charge is not an oxidation state: in a salt it's usually smaller, and in an alloy it also counts how the atoms share the space.", "Our own script averages the atoms' charges, and gives any maximum of the density on a bond between two like atoms of a non-metal or metalloid to those atoms.", "Electrons between the atoms, as in an electride, count as an atom's unless the density has a maximum there.", "The values leave out spin–orbit coupling.", "The remaining notes are on the crystal's structure and ground state.", "r²SCAN can give a metal moments that are too large, or that the real one lacks, and can choose the wrong order."], "values": {"mean_charges_e": {"Ni": 0.29, "Pd": -0.13, "Pt": -0.47}, "mean_basin_volumes_Å3": {"Ni": 10.7, "Pd": 14.7, "Pt": 17.0}}, "structure": {"cell": {"a": 7.033, "c": 13.064}, "sites": [["Ni", "18f", 0.0494, 0.23, 0.4191], ["Pd", "18f", 0.0361, 0.2399, 0.915], ["Pt", "6c", 0, 0, 0.2602]], "relaxed_in": "r²SCAN", "starting_structure": "a calculated one from the Alexandria database"}, "ground_state": {"method": "r²SCAN", "program": "our DFT code", "energy_above_hull_meV_per_atom": 36, "magnetic_order": "ferromagnetic"}, "run_times": {"this_property": ["Our DFT code, r²SCAN single point with Bader charges (14 atoms, 576 k-points, spin-polarised): 2.5 min on 16 vCPUs (Intel Xeon)."]}}